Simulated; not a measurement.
{"formula": "Ni2CoSe2", "space_group": "Ibam", "property": "Bader charges", "method": {"name": "r²SCAN, with Bader's analysis of the density", "program": "our DFT code", "known_error": "In our tests on over 100 crystals, our DFT code's and VASP's mean charges of an element differed by 0.01 e in the median, and by about 0.3 e at most, in perchlorates, where our DFT code's match a calculation with all the electrons."}, "notes": ["A Bader charge is not an oxidation state: in a salt it's usually smaller, and in an alloy it also counts how the atoms share the space.", "Our own script averages the atoms' charges, and gives any maximum of the density on a bond between two like atoms of a non-metal or metalloid to those atoms.", "Electrons between the atoms, as in an electride, count as an atom's unless the density has a maximum there."], "caution": "The crystal's structure or ground state is in some doubt; see the notes after the results.", "structure": {"cell": {"a": 5.741, "b": 9.827, "c": 4.882}, "sites": [["Ni", "8j", 0.1331, 0.3892, 0], ["Co", "4a", 0, 0, 0.25], ["Se", "8j", 0.2367, 0.1428, 0]], "relaxed_in": "r²SCAN", "starting_structure": "a calculated one from the Alexandria database"}, "values": {"mean_charges_e": {"Ni": 0.33, "Co": 0.25, "Se": -0.45}, "mean_basin_volumes_Å3": {"Ni": 11.3, "Co": 10.3, "Se": 17.9}}, "ground_state": {"method": "r²SCAN", "program": "our DFT code", "energy_above_hull_meV_per_atom": 128, "magnetic_order": "antiferromagnetic"}, "notes_on_the_results": {"notes": ["The remaining notes are on the crystal's structure and ground state.", "DFT often gives a metal weak moments that the real one lacks, so this one's may not be real."]}, "run_times": {"this_property": ["Our DFT code, r²SCAN single point with Bader charges (20 atoms, 360 k-points, spin-polarised): 2.4 min on 16 vCPUs (AMD EPYC)."]}}